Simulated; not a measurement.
{"formula": "Ta4W3Fe", "space_group": "Pmmm", "property": "magnetocrystalline anisotropy and orbital moments", "method": {"name": "r²SCAN with spin–orbit coupling, in the projected form, by second variation, summed by tetrahedra", "program": "dft", "known_error": "On 20 ferromagnetic metals in our tests, given their measured structures and orders, it had the measured easy direction for 16 and the anisotropy constant within a factor of two for 10, but another order can reverse its sign. r²SCAN has no unique form for spins that can tilt. On 60 random magnets with small cells, in the DFT code but with smearing, older PAW data and coarser k-meshes, the spin–orbit part in its multicollinear form, which we trust less, differed from the projected form's by a median of 21%, and had the other sign for 6. In the projected form, second variation came within 10% of self-consistent runs for 56 of the 58 of those that had both."}, "notes": ["With so heavy an element, second variation can be a third off a self-consistent result.", "The anisotropy is for 0 K, and includes the dipolar energy. We haven't tested the orbital moments against measurements.", "An element's sites are numbered as they come in the structure.", "The remaining notes are on the crystal's structure and ground state.", "r²SCAN puts the magnetic metals Cr, Fe and Co too low in energy beside many of their compounds, so one that has been made can seem unstable, most of all where that element is among its competing phases.", "r²SCAN can give a metal moments that are too large, or that the real one lacks, and can choose the wrong order."], "structure": {"cell": {"a": 3.209, "b": 4.514, "c": 8.974}, "sites": [["Ta", "1a", 0, 0, 0], ["Ta", "1c", 0, 0, 0.5], ["Ta", "2r", 0, 0.5, 0.2578], ["W", "1f", 0.5, 0.5, 0], ["W", "2s", 0.5, 0, 0.2544], ["Fe", "1h", 0.5, 0.5, 0.5]], "relaxed_in": "r²SCAN", "starting_structure": "a calculated one from the Alexandria database"}, "values": {"anisotropy_constant_MJ_per_m3": 1.47, "anisotropy_energy_meV_per_magnetic_atom": 1.2, "easy_axis": "c", "hard_axis": "a", "direction_is_clear_of_the_k_point_error": true, "orbital_moments_μB": {"spins along c": {"Ta2": -0.021, "Ta3": -0.023, "Fe": 0.086}, "spins along b": {"Ta2": -0.028, "Ta3": -0.016, "Fe": 0.068}}}, "ground_state": {"method": "r²SCAN", "program": "dft", "energy_above_hull_meV_per_atom": 42, "magnetic_order": "antiferromagnetic"}, "notes_on_the_results": {"notes": ["In the calculated order, spins are parallel out to 7.85 Å, and opposed in all of the Fe–Fe pairs at 8.97 Å and in none at 9.03 Å. The real crystal's pattern can be another.", "Spin–orbit coupling is added to the collinear state by second variation. In r²SCAN the spin moments within atomic spheres are Ta2 ±0.21, Ta3 ±0.13, Fe ±1.63 μB.", "The easiest direction is c. Spins along b cost 1.19 meV per magnetic atom more, and along a, the hardest, 2.04. The barrier between the first two is K = 1.47 MJ/m³, to within about 0.07 from the k-points and how they are summed.", "In meV per magnetic atom, the energy along b less that along c is made of +1.08 from spin–orbit coupling in second variation with smearing, +0.11 from removing the smearing and +0.00 from the dipolar fields between the atoms (without a sample's shape). Half the change in each element's spin–orbit energy is Ta +0.83, W +0.32, Fe +0.06. That splits what two elements cause together equally between them, and would add up to the first part if second order were exact.", "Orbital moments are means over a site's atoms, projected on orthogonalised (Löwdin) atomic orbitals, in second variation, and positive where parallel to the atom's spin.", "The dipolar part is summed over the spin density of the run without spin–orbit coupling. It leaves out each atom's field on itself, taking an atom to be all the points that lie nearest to it.", "In its projected form, r²SCAN sees the spin density only along the direction that is being tested, so a tilt of the spins away from that direction has no exchange field.", "The finest k-mesh has 1,344 points. The directions' energies are summed on it by tetrahedra, which have no smearing but converge more slowly with the k-mesh. The density, the spin and orbital moments and the elements' shares have a Gaussian smearing of 0.1 eV. The PAW data and the cutoff, of 561 eV, are the defaults of the DFT code."]}, "run_times": {"this_property": ["r²SCAN single point (16 atoms, 168 k-points, spin-polarised): 1.7 min on 8 vCPUs (Intel Xeon).", "NumPy and SciPy, dipolar sum over the spin density: 14 s on 8 vCPUs (Intel Xeon).", "r²SCAN single point with force-theorem magnetic anisotropy, continued from the converged state (16 atoms, 168 k-points, 1,344-point k-mesh for the non-self-consistent bands, spin-polarised): 17 min on 8 vCPUs (Intel Xeon).", "Together these used 2.6 vCPU-hours."]}}